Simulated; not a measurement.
{"title": "Selective deposition: Mo(MeCp)(CO)₂(NO) [dicarbonyl(methylcyclopentadienyl)(nitrosyl)molybdenum] on a layer of the inhibitor AcOH [acetic acid] on bare Mo(110)", "layer": {"each_molecule_binds_by": "AcOH → C₂H₃O* + O* + ½ H₂", "molecules_in_the_full_cell": 6, "molecules_per_nm2": 3.9, "note": "The layer is taken as given here, whether or not it would form and last at a process's temperature."}, "notation": "A star marks what is bound to the surface, and an inhibitor's group is written as its formula in square brackets.", "series": [{"series": "Selective deposition: Mo(MeCp)(CO)₂(NO) [dicarbonyl(methylcyclopentadienyl)(nitrosyl)molybdenum] on a layer of AcOH [acetic acid] on each surface", "what_changes": "the surface"}, {"series": "Selective deposition: each precursor on a layer of AcOH [acetic acid] on bare Mo(110)", "what_changes": "the precursor"}, {"series": "Selective deposition: Mo(MeCp)(CO)₂(NO) [dicarbonyl(methylcyclopentadienyl)(nitrosyl)molybdenum] on a layer of each inhibitor on bare Mo(110)", "what_changes": "the inhibitor"}], "method": {"slab": "The slab was cut from the bulk crystal, with 4 atomic layers. The lowest 2 are held at the bulk's places. Its pattern was then repeated in a wider cell. Learned potentials proposed the layer's packing. For this record DFT relaxed all but the 44 held atoms of the slab's 130 (Mo₈₈C₁₂H₁₈O₁₂), in a periodic cell of 12.96 by 13.34 Å at 117° (1.54 nm²) that is 27.5 Å high. Those atoms and that height are the full layer's.", "dft": "Plane-wave PAW DFT, with a cutoff of 540 eV (around which the plane waves fade out), a 2×2 mesh of k-points shifted from Γ by 0.5 and 0.5 of a step, Gaussian smearing of 0.2 eV and a dipole correction. Each gas is one molecule in a box, at the same cutoff. Structures were converged on r²SCAN+rVV10's own forces, to 0.05 eV/Å, or at worst 0.1, unless a doubt says otherwise, by our optimiser, in which a learned potential only chooses the next point. Each energy is then a single point with a search for lower electronic states, magnetic ones included. The values in optB88-vdW and rev-vdW-DF2 are such single points on r²SCAN+rVV10's structures, and not those methods' own minima or saddles.", "search": "The structures were proposed by the potential PET-MAD (PET-MAD-S 1.6, learned from r²SCAN without spin), with D3(BJ) added. For binding, the whole precursor was dropped on the layer from up to 32 starts, and the lowest were briefly annealed with the layer. A reaction's own start counts as bound too, unless the potential's way in to it has a hump that would hinder it. A lower start behind such a hump is noted, or listed as a reaction if it binds by over 1.8 eV. Each search's energies count from the lowest, in DFT, of a few forms of the layer alone, among them any lower one that it had itself made. These reactions were searched, unless a note says otherwise: the sort that is fastest on the clean face and up to two others, at the roomiest places that the layer leaves, and the likeliest of a few sorts of attack on the inhibitor. For each, the precursor was lowered into the layer from up to 32 starts, held with its bonds half made, and annealed. The lowest structures were climbed to saddles, or scanned along those bonds. Where the top was low, the precursor was also drawn back out by stages, to look for a higher point on its way in. DFT then converged the best path's top and its products, but didn't follow the path between them. A saddle has a negative curvature in DFT along the reacting bonds, and may have soft unstable motions besides. Where none was reached, the top is a structure that springs held, without the springs' energy, which can lie above or below the true saddle. Where the way in has a top too, the values are for the one whose free energy at 500 K is estimated to be higher, and each rate takes whichever is higher by its own method and temperature. A second learned potential also annealed some of the best structures, and its structure is used where DFT found that clearly lower. A lower pose or path, or another reaction altogether, may exist.", "warnings": "The optimiser's points go through the program's interface for dynamics, which can warn of a trajectory's energy whenever the search jumps to an unrelated structure. A real change of electronic state at a given structure shows against its single point, and is then listed as a doubt.", "states": "All of these are r²SCAN+rVV10's, unless a key names another method. An atom's number is its place in the cell, and a bonded neighbour is any atom within about 1.3 times the sum of the covalent radii, which at a saddle can be a mere contact. Energies count from the surface before the step, with any arriving gas far away. The dipole is the whole cell's, and is positive where its positive end is on top. The room above a site is the mean distance to the inhibitors' nearest heavy atom from points 1.5, 3 and 4.5 Å above it, each counted up to 6 Å. Positions are those of the precursor and the atoms that hold it, with the vacuum along +z.", "rates": "Rates are by transition-state theory, from each named method's energies on r²SCAN+rVV10's structures, with a value for each temperature. The spread is the range of the methods' logarithms. rev-vdW-DF2 and optB88-vdW are close kin, so their agreement shows little. Gases are ideal, with their translation, rigid rotation, symmetry number and spin. Estimated vibrations come from a rule of ours, which turns a gas's rigid motions into soft vibrations and is fitted to calculated ones, so their prefactors are only typical ones. On 919 calculated states, most of them outside that fit, it misses the free energy's thermal part by 12% on average (about 13-fold in a rate at 280 °C), and by far more with bulky ligands, so it's shifted to match a like calculated state where there is one. For a bulky precursor that is bonded or reacting on an insulator's layer, that shift instead comes from fits of ours to how tightly its structure is held, made on about 4,000 calculated states. With each face left out in turn, they miss those states' thermal part by 5% on average (about threefold in a rate at 250 °C). They're less sure in the most crowded states, and at a top that is no saddle. On a conductor's layer the same fits are used, and are less sure, since they were made on insulators. They're corrected there by half of their mean miss on the clean face, for that precursor or else for others. Every site is taken to cover 0.2 nm², to match the calculated one, to ignore its neighbours and to trap each molecule that strikes it while it's empty. Desorption follows from that by detailed balance. “At once” marks a constant over kT/h, about 10¹³ s⁻¹, where this theory fails and no spread is given. A reaction's rate is how fast an unreacted site is converted for good, if that were its only reaction. A product can fall back until its by-product leaves, or until a further step uses it up, which is assumed to take a second. Only the time that a site spends unreacted is counted, so a rate can exceed that step's. A reaction with no barrier, whose product lies below the bound molecule, is taken straight from the gas, with no wait as that molecule, so its rate is an upper limit. The rate includes the wait for a molecule, so it can't exceed the collisions, and methods that all reach that limit may still differ on the barrier. Tunnelling, other conformers and a weakly bound molecule's free gliding are left out, so the spread isn't the whole error. These are single steps on an ideal face, and not rates of growth."}, "known_errors": ["This method's transition states missed our check against measurements: r²SCAN+rVV10 put 18 of 19, mostly of small molecules on silicon and metals, lower against the gas than experiments do, and was off by 0.38 eV on average (76% of their mean size, or 3.7 decades in a rate at 250 °C), and rev-vdW-DF2 by 0.30 eV (59%). A second check judged r²SCAN+rVV10's mean errors by pass marks that we fixed beforehand. Its measurements are mostly of small molecules, and its desorptions mostly of weakly bound ones, near 200 K. The 55 free-energy barriers to desorption from metals were 22% off, mostly too high, which passes, but is no better than guessing one value for all (rev-vdW-DF2 was 30% off, mostly too low, and misses). Without Au and Ag r²SCAN+rVV10's error is 32%, which would miss. The 31 on bare oxides and graphite were 18% off, which passes (rev-vdW-DF2 was 29% off, and misses). The 20 prefactors of desorption were 1.5 decades off, mostly too high, which only just passes, but is no better than guessing one value for all. The 16 free-energy barriers to a first reaction on metals were 26% off, mostly too low, which misses (rev-vdW-DF2 was 26% off, mostly too low, and misses). The 14 free-energy barriers to a layer's decomposition on metals were 51% off, mostly too high, which misses, and is no better than guessing one value for all (rev-vdW-DF2 was 50% off, and misses). The worst was four times too high, in a perfect layer that left its fragments no free site, and 3 more layers gave no value. The 10 chances that a precursor reacts at a collision were 4.2 decades off, too high in 8, which misses, and is no better than guessing one value for all (rev-vdW-DF2 was 4.0 decades off, too high in 8, and misses). About half of those references are our estimates from the dose that saturates a face, whereas the calculation is for its best site. The 12 chances that H₂ or CH₄ reacts at a collision with a metal were 1.6 decades off, too high in 12, which passes (rev-vdW-DF2 was 1.0 decades off, too high in 10, and passes). The 43 full layers' densities were 27% off, which misses. On metals the outcome was right for 42 of 43 molecules that react on heating, and 18 of 27 that leave whole, which misses. Another 5 of its slowest cases hadn't ended. No rate was checked for a precursor of Mo, Ru or Hf, on a native oxide, or for any precursor on a layer.", "The layer is one packing in a small periodic cell, on an ideal slab, and a missing molecule repeats in every cell. A real layer has a range of gaps, and boundaries and dirt, and can spread aside to make room. A co-reactant can also change it, as by hydrolysing a silane's remaining ligands. So these numbers don't say whether a real film grows. No barrier in a layer has been checked against a measurement.", "Forty cases on layers were searched again, from another seed and with twice the effort. In r²SCAN+rVV10, 76 bound states moved by 0.06 eV on average (5% of the binding), and three were lower by 0.2 to 0.9 eV. 126 reactions' tops moved by 0.15 eV (13% of their mean distance from the gas's level): 12 were lower by 0.2 to 1.3 eV, and 14 higher by 0.2 to 1.0. So the fastest rate at 250 °C moved over a hundredfold on 17 of 75 faces. Both searches share their potentials and their rules for sites, and can miss the same path.", "Outside the rates, energies are electronic ones, extrapolated to no smearing, with no zero-point, thermal or entropy terms and no spin–orbit coupling. They hold for this slab and coverage, and the slab's size wasn't varied for this case.", "These are calculated steps on ideal slabs, and no forecast of whether or where a film grows, even where the methods agree. A rule that we built on such steps called 22 of 50 published cases of selective deposition rightly (44%), where always saying “no selectivity” gets 25."], "on_the_full_layer": {"the_layer_alone": {"room_above_the_roomiest_site_Å": 2.6, "work_function_eV": 3.94, "dipole_e_Å": 0.75}, "binding": {"value": {"quantity": "adsorption energy of the whole precursor, which is negative where it binds", "eV": {"r²SCAN+rVV10": -0.79, "optB88-vdW": -0.9, "rev-vdW-DF2": -0.63}, "agreement": "The slab's 3 methods with dispersion agree on the sign, and span 0.27 eV, or 34% of r²SCAN+rVV10's value."}, "held_by": "no bond or hydrogen bond, going by distances", "shortest_distances_Å": {"its H to an inhibitor's O": 2.39}, "height_of_its_Mo_above_the_undisturbed_layer's_highest_heavy_atom_Å": 1.9, "bader_charge_of_the_bound_molecule_e": -0.01}, "reactions": [{"sort": "scission of its N–O bond", "equation": "Mo(MeCp)(CO)₂(NO) → O* + C₈H₇MoNO₂*"}], "not_searched": ["No further reaction was searched, since in the learned potential the precursor reacts freely with the face itself."], "rates": {"celsius": [150, 250, 350], "gas_pressure_Pa": 10, "log10_collisions_with_a_site_per_second": [4.2, 4.2, 4.1], "the_whole_molecule": {"vibrations": "estimated", "entropy_of_adsorption_J_per_mol_K_at_250_C_and_1_bar": -191, "desorption": {"log10_prefactor_per_second_at_250_C": 17.9, "arrhenius_activation_energy_eV_at_250_C": {"r²SCAN+rVV10": 0.68, "rev-vdW-DF2": 0.52, "optB88-vdW": 0.78}, "log10_rate_constant_per_second": {"r²SCAN+rVV10": [9.8, 11.4, 12.4], "rev-vdW-DF2": [11.7, 12.9, "at once"], "optB88-vdW": [8.5, 10.3, 11.5], "spread": [3.2, 2.6, null]}}, "log10_share_of_sites_taken_if_it_did_not_react": {"r²SCAN+rVV10": [-5.6, -7.2, -8.3], "rev-vdW-DF2": [-7.5, -8.7, -9.5], "optB88-vdW": [-4.3, -6.2, -7.4], "spread": [3.2, 2.5, 2.1]}}, "reactions": [{"equation": "Mo(MeCp)(CO)₂(NO) → O* + C₈H₇MoNO₂*"}]}}, "on_the_layer_with_one_molecule_missing": {"the_layer_alone": {"room_above_the_roomiest_site_Å": 2.7, "work_function_eV": 4.01, "dipole_e_Å": 0.69}, "binding": {"value": {"quantity": "adsorption energy of the whole precursor, which is negative where it binds", "eV": {"r²SCAN+rVV10": -2.69, "optB88-vdW": -2.35, "rev-vdW-DF2": -2.19}, "agreement": "The slab's 3 methods with dispersion agree on the sign, and span 0.50 eV, or 19% of r²SCAN+rVV10's value."}, "held_by": "bonding of its N to the face's Mo, bonding of its O to the face's Mo, bonding of its Mo to the face's Mo, bonding of its Mo to an inhibitor's O and bonding of its C to the face's Mo", "shortest_distances_Å": {"its N to the face's Mo": 2.11, "its O to the face's Mo": 2.06}, "height_of_its_Mo_above_the_undisturbed_layer's_highest_heavy_atom_Å": -0.2, "bader_charge_of_the_bound_molecule_e": -1.05}, "reactions": [{"sort": "scission of its N–O bond", "equation": "Mo(MeCp)(CO)₂(NO) → O* + C₈H₇MoNO₂*", "outcome": "DFT converged a saddle. On the way in between the inhibitors, the potential found no hump that lay above both its own top of the reaction and a level 1.1 eV under the gas. That top lies below the bound precursor, so no barrier from there was found.", "doubts": ["Some of these results are doubtful; see the notes after them."], "values": [{"quantity": "energy of the saddle, from the layer and the gas apart", "eV": {"r²SCAN+rVV10": -4.28, "optB88-vdW": -3.6, "rev-vdW-DF2": -3.66}, "agreement": "The slab's 3 methods with dispersion agree on the sign, and span 0.68 eV, or 16% of r²SCAN+rVV10's value."}, {"quantity": "that top less the same reaction's on the clean face, each from its own reactants apart, in its own cell and at its own best site, which needn't be the same one", "eV": {"r²SCAN+rVV10": 2.5, "optB88-vdW": 2.38, "rev-vdW-DF2": 2.49}, "agreement": "The slab's 3 methods with dispersion agree on the sign, and span 0.12 eV, or 5% of r²SCAN+rVV10's value."}, {"quantity": "reaction energy with all the products on the surface, from the layer and the gas apart", "eV": {"r²SCAN+rVV10": -6.22, "optB88-vdW": -5.59, "rev-vdW-DF2": -5.5}, "agreement": "The slab's 3 methods with dispersion agree on the sign, and span 0.72 eV, or 12% of r²SCAN+rVV10's value."}], "states": [{"state": "the reaction's top", "energy_eV": -4.28, "lengths_Å": {"N142–O143": 1.61, "N142–Mo72": 2.06, "O143–Mo69": 2.04}, "height_of_its_Mo_above_the_undisturbed_layer's_highest_heavy_atom_Å": -0.6, "bonded_neighbours_Å": {"Mo69": "O143 2.04, O109 2.10, N142 2.17, 10 Mo at 2.58 to 3.15", "Mo72": "O123 2.05, N142 2.06, C140 2.32, 11 Mo at 2.69 to 3.14", "N142": "O143 1.61, Mo124 1.97, Mo72 2.06, Mo69 2.17, Mo73 2.19", "O143": "N142 1.61, Mo69 2.04, Mo68 2.15"}, "bader_charges_e": {"Mo69": 0.8, "Mo72": 0.65, "N142": -0.93, "O143": -0.71}, "work_function_eV": 3.8, "dipole_e_Å": 0.87}, {"state": "the products on the surface", "energy_eV": -6.22, "lengths_Å": {"N142–O143": 2.72, "N142–Mo72": 2.1, "O143–Mo69": 2.03}, "bonded_neighbours_Å": {"Mo69": "N142 1.95, O143 2.03, O109 2.09, 10 Mo at 2.70 to 3.19", "Mo72": "O123 2.03, N142 2.10, 11 Mo at 2.66 to 3.18", "N142": "Mo124 1.94, Mo69 1.95, Mo73 2.06, Mo72 2.10", "O143": "Mo68 2.02, Mo87 2.03, Mo69 2.03"}, "bader_charges_e": {"Mo69": 1.05, "Mo72": 0.61, "N142": -1.31, "O143": -1.05}, "work_function_eV": 3.65, "dipole_e_Å": 0.99}], "positions_Å": {"the reaction's top": "Mo68 4.38 11.20 12.81; Mo69 3.91 8.67 12.62; Mo72 1.60 10.80 12.65; Mo73 1.11 8.08 12.77; Mo76 -0.62 13.00 12.76; Mo77 -1.20 10.27 12.90; Mo78 -1.56 7.51 12.65; Mo124 0.82 9.72 15.12; C125 2.26 9.29 16.93; C126 1.88 10.66 17.02; C127 2.79 11.84 16.91; C128 0.47 10.68 17.24; C129 0.00 9.34 17.30; C130 1.11 8.48 17.10; H131 3.26 8.94 16.69; H132 3.67 11.59 16.33; H133 3.11 12.16 17.91; H134 2.29 12.68 16.43; H135 -0.12 11.57 17.34; H136 -1.02 9.01 17.45; H137 1.08 7.40 17.03; C138 -0.53 8.47 14.41; O139 -1.41 7.64 14.79; C140 0.12 11.40 14.33; O141 0.08 12.65 14.68; N142 2.38 9.41 13.96; O143 3.90 9.77 14.34"}, "notes_on_the_results": {"doubts": ["Its saddle wasn't followed down to the reactants and the products."]}}, {"sort": "the reaction of a pose as DFT relaxed it", "equation": "Mo(MeCp)(CO)₂(NO) → its products* (N–O parted)", "outcome": "A pose that the learned potential had reached from the gas, with springs keeping the precursor whole, reacted as DFT relaxed it. No barrier before that pose was searched for.", "values": [{"quantity": "reaction energy with all the products on the surface, from the layer and the gas apart", "eV": {"r²SCAN+rVV10": -5.73, "optB88-vdW": -5.18, "rev-vdW-DF2": -5.03}, "agreement": "The slab's 3 methods with dispersion agree on the sign, and span 0.70 eV, or 12% of r²SCAN+rVV10's value."}], "states": [{"state": "the products on the surface", "energy_eV": -5.73, "height_of_its_Mo_above_the_undisturbed_layer's_highest_heavy_atom_Å": -0.2, "bonded_neighbours_Å": {"Mo124": "C138 1.96, C140 1.98, C128 2.33, C126 2.34, C125 2.36, C129 2.38, C130 2.40, N142 2.01, Mo73 3.09, Mo72 3.12"}, "bader_charges_e": {"Mo124": 1.42}, "work_function_eV": 3.75, "dipole_e_Å": 0.91}]}], "not_searched": ["No further reaction was searched, since in the learned potential the precursor reacts freely with the face itself."], "rates": {"celsius": [150, 250, 350], "gas_pressure_Pa": 10, "log10_collisions_with_a_site_per_second": [4.2, 4.2, 4.1], "the_whole_molecule": {"vibrations": "estimated", "entropy_of_adsorption_J_per_mol_K_at_250_C_and_1_bar": -252, "desorption": {"log10_prefactor_per_second_at_250_C": 21.1, "arrhenius_activation_energy_eV_at_250_C": {"r²SCAN+rVV10": 2.65, "rev-vdW-DF2": 2.15, "optB88-vdW": 2.31}, "log10_rate_constant_per_second": {"rev-vdW-DF2": [-4.6, 0.4, 3.7], "optB88-vdW": [-6.4, -1.1, 2.4]}}, "log10_share_of_sites_taken_if_it_did_not_react": {"r²SCAN+rVV10": [0.0, 0.0, 0.0], "rev-vdW-DF2": [0.0, 0.0, -0.1], "optB88-vdW": [0.0, 0.0, 0.0], "spread": [0.0, 0.0, 0.1]}}, "reactions": [{"equation": "Mo(MeCp)(CO)₂(NO) → O* + C₈H₇MoNO₂*", "vibrations": "estimated", "over_its_transition_state_from_the_bound_molecule": {"log10_rate_constant_per_second": {"r²SCAN+rVV10": ["at once", "at once", "at once"], "rev-vdW-DF2": ["at once", "at once", "at once"], "optB88-vdW": ["at once", "at once", "at once"]}}, "log10_reverse_rate_constant_per_second": {"r²SCAN+rVV10": [-10.8, -6.5, -3.5], "rev-vdW-DF2": [-9.7, -5.5, -2.7], "optB88-vdW": [-11.4, -6.9, -3.8], "spread": [1.7, 1.4, 1.1]}, "log10_chance_that_a_colliding_molecule_reacts_before_it_leaves": {"r²SCAN+rVV10": [0.0, 0.0, 0.0], "rev-vdW-DF2": [0.0, 0.0, 0.0], "optB88-vdW": [0.0, 0.0, 0.0], "spread": [0.0, 0.0, 0.0]}, "log10_rate_per_site_per_second_if_it_were_the_only_reaction": {"r²SCAN+rVV10": [4.2, 4.2, 4.1], "rev-vdW-DF2": [4.2, 4.2, 4.1], "optB88-vdW": [4.2, 4.2, 4.1], "spread": [0.0, 0.0, 0.0]}}, {"equation": "Mo(MeCp)(CO)₂(NO) → its products* (N–O parted)", "note": "No barrier was found on the path to its product, so its rate is an upper limit.", "vibrations": "estimated", "log10_rate_per_site_per_second_if_it_were_the_only_reaction": {"r²SCAN+rVV10": [4.2, 4.2, 4.1], "rev-vdW-DF2": [4.2, 4.2, 4.1], "optB88-vdW": [4.2, 4.2, 4.1], "spread": [0.0, 0.0, 0.0]}}]}}, "run_times": ["annealing of the layer with the learned potential PET-MAD and D3(BJ), 2 runs (123 to 130 atoms): 388 to 445 s each on 16 vCPUs (AMD EPYC).", "search for the precursor's poses on the layer with the learned potential PET-MAD and D3(BJ), 2 runs (143 to 150 atoms): 933 to 1,029 s each on 16 vCPUs (AMD EPYC).", "search for the precursor's reaction in the layer with the learned potential PET-MAD and D3(BJ), 2 runs (143 to 150 atoms): 3,073 to 4,268 s each on 16 vCPUs (AMD EPYC).", "r²SCAN+rVV10 relaxation of a molecule in the DFT code, with the learned potential PET-MAD choosing the steps (20 atoms): 102 s on 16 vCPUs (Intel Xeon).", "r²SCAN+rVV10 single point of a molecule in the DFT code, with a search for lower electronic states (20 atoms): 65 s on 16 vCPUs (AMD EPYC).", "r²SCAN+rVV10 relaxation, with the learned potential PET-MAD choosing the steps, 11 runs (123 to 150 atoms): 78 to 1,078 s each on 16 vCPUs (AMD EPYC, Intel Xeon).", "anneals by molecular dynamics, and relaxations with a learned potential, and not DFT, 4 runs (143 to 150 atoms): 84 to 177 s each on one shared H100.", "r²SCAN+rVV10 single point, with a search for lower electronic states, 9 runs (123 to 150 atoms): 1,381 to 3,358 s each on 16 vCPUs (AMD EPYC, Intel Xeon).", "r²SCAN+rVV10 search for a saddle in the DFT code, with the learned potential PET-MAD choosing the steps, 4 runs (143 to 150 atoms): 889 to 6,724 s each on 16 vCPUs (AMD EPYC, Intel Xeon).", "rev-vdW-DF2 single point, with a search for lower electronic states, 9 runs (123 to 150 atoms): 760 to 1,962 s each on 16 vCPUs (AMD EPYC, Intel Xeon).", "optB88-vdW single point, with a search for lower electronic states, 9 runs (123 to 150 atoms): 727 to 2,697 s each on 16 vCPUs (AMD EPYC, Intel Xeon).", "rev-vdW-DF2 single point of a molecule in the DFT code, with a search for lower electronic states (20 atoms): 19 s on 16 vCPUs (AMD EPYC).", "optB88-vdW single point of a molecule in the DFT code, with a search for lower electronic states (20 atoms): 22 s on 16 vCPUs (AMD EPYC)."]}